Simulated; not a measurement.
{"formula": "NbMnGa2", "space_group": "P4/mmm", "property": "Bader charges", "method": {"name": "r²SCAN, with Bader's analysis of the density", "program": "our DFT code", "known_error": "In our tests on over 100 crystals, our DFT code's and VASP's mean charges of an element differed by 0.01 e in the median, and by about 0.3 e at most, in perchlorates, where our DFT code's match a calculation with all the electrons."}, "notes": ["A Bader charge is not an oxidation state: in a salt it's usually smaller, and in an alloy it also counts how the atoms share the space.", "Our own script averages the atoms' charges, and gives any maximum of the density on a bond between two like atoms of a non-metal or metalloid to those atoms.", "Electrons between the atoms, as in an electride, count as an atom's unless the density has a maximum there.", "The remaining notes are on the crystal's structure and ground state.", "r²SCAN can give a metal moments that are too large, or that the real one lacks, and can choose the wrong order."], "values": {"mean_charges_e": {"Nb": 0.66, "Mn": 0.28, "Ga": -0.47}, "mean_basin_volumes_Å3": {"Nb": 15.8, "Mn": 13.0, "Ga": 16.3}}, "structure": {"cell": {"a": 3.971, "c": 3.898}, "sites": [["Nb", "1a", 0, 0, 0], ["Mn", "1c", 0.5, 0.5, 0], ["Ga", "2e", 0, 0.5, 0.5]], "relaxed_in": "r²SCAN", "starting_structure": "a calculated one from the Alexandria database"}, "ground_state": {"method": "r²SCAN", "program": "our DFT code", "energy_above_hull_meV_per_atom": 11, "magnetic_order": "antiferromagnetic"}, "run_times": {"this_property": ["Our DFT code, r²SCAN single point with Bader charges (8 atoms, 12×12×12 k-mesh, spin-polarised): 29 s on 16 vCPUs (AMD EPYC)."]}}